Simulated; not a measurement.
{"series": "Crystals of M(C3H9As)Br3 (C3H9As is C[As](C)C)", "what_changes": "the metal M, or the crystal's form", "about": "These values are gathered from the members' own records, and the series may have further members that aren't given here. A pair of members is compared in the methods that have both. The methods disagree on it if two put it in opposite orders, each by more than any stated margin, and it's otherwise too close to tell if one is within that margin. Signs are counted likewise. A percentage is null where the mean size is within the margin. Agreement between methods doesn't show that they're right.", "quantities": [{"quantity": "the static energy of sublimation, in kJ/mol", "methods_and_checks": ["Plane-wave PAW DFT in VASP 6.6.1, at 520 eV, without spin–orbit coupling. rev-vdW-DF2 relaxed the crystal, with its cell and in its starting symmetry unless a mode at Γ proved clearly unstable, and the free molecule. r²SCAN-D4, r²SCAN+rVV10 and, in all but the dearest crystals, PBE0-D4 are single points on those structures. The compound is taken to stay this crystal and to evaporate whole: melting, other crystal forms, the loss of a ligand and decomposition weren't calculated, so a value doesn't show that it can be sublimed. In a check against measurements, rev-vdW-DF2 met our marks for enthalpies and temperatures, but missed our mark for changes between like compounds. They're mostly halides, carbonyls, cyclopentadienyls and β-diketonates, with no amide or alkoxide. Some vibrations, single points and gases' shapes were redone after its first scores. On 69 measured crystals the enthalpy's mean error was 13% in rev-vdW-DF2, 13% in r²SCAN-D4, 19% in r²SCAN+rVV10 and 11% in PBE0-D4, with biases of +8%, +3%, +17% and +3%. Part of that is the measurements', as two of one compound differ by 13% on average, in the 39 that have several. In rev-vdW-DF2 the change between 92 like pairs was off by 14 kJ/mol (81% of its mean size), with the right sign in 40 of the 53 changes of 10 kJ/mol or more. On 29, the kelvins at which a measured pressure is reached were off by 8%, 12%, 8% and 12%, in that order of methods, and the pressures by a mean 1.0, 1.6, 1.0 and 1.7 powers of ten. For the 16 metal-organics, hypothetical packings included, log10 of the calculated pressure over the measured one averaged +1.2, +1.9, +0.1 and +2.4, and 9 M(acac)3's entropies of sublimation were 12 to 20% too high, which r²SCAN+rVV10's high enthalpies offset. Hypothetical packings were off by 24% in 25 enthalpies and 15% in 6 temperatures, in rev-vdW-DF2. The worst temperature, ZrBr4's, was off by -44%."], "members": [{"member": "Al(C3H9As)Br3 in P2_1/m, hypothetical, packed as its analogue in COD 4339916", "rev-vdW-DF2": 107.0, "r²SCAN-D4": 95.0, "r²SCAN+rVV10": 104.6, "PBE0-D4": 107.9}, {"member": "Ga(C3H9As)Br3 in P2_1/m, COD 4339916", "rev-vdW-DF2": 114.8, "r²SCAN-D4": 107.2, "r²SCAN+rVV10": 115.5, "PBE0-D4": 121.8}], "agreement": {"margin": 2.0, "all methods": {"on_each_member's_sign": {"agree": 2, "disagree": 0}, "on_each_pair's_order": {"agree": 1, "disagree": 0}}, "r²SCAN-D4 against rev-vdW-DF2": {"on_each_member's_sign": {"agree": 2, "disagree": 0}, "on_each_pair's_order": {"agree": 1, "disagree": 0}, "mean_difference": -9.8, "mean_absolute_difference_as_percent_of_the_mean_size": 8.8, "mean_absolute_difference_in_changes_between_members_as_percent_of_their_mean_size": 56.4}, "r²SCAN+rVV10 against rev-vdW-DF2": {"on_each_member's_sign": {"agree": 2, "disagree": 0}, "on_each_pair's_order": {"agree": 1, "disagree": 0}, "mean_difference": -0.85, "mean_absolute_difference_as_percent_of_the_mean_size": 1.4, "mean_absolute_difference_in_changes_between_members_as_percent_of_their_mean_size": 39.7}, "PBE0-D4 against rev-vdW-DF2": {"on_each_member's_sign": {"agree": 2, "disagree": 0}, "on_each_pair's_order": {"agree": 1, "disagree": 0}, "mean_difference": 3.95, "mean_absolute_difference_as_percent_of_the_mean_size": 3.6, "mean_absolute_difference_in_changes_between_members_as_percent_of_their_mean_size": 78.2}}}, {"quantity": "the temperature at which the crystal's vapour pressure is 133 Pa, in K", "methods_and_checks": ["Plane-wave PAW DFT in VASP 6.6.1, at 520 eV, without spin–orbit coupling. rev-vdW-DF2 relaxed the crystal, with its cell and in its starting symmetry unless a mode at Γ proved clearly unstable, and the free molecule. r²SCAN-D4, r²SCAN+rVV10 and, in all but the dearest crystals, PBE0-D4 are single points on those structures. The compound is taken to stay this crystal and to evaporate whole: melting, other crystal forms, the loss of a ligand and decomposition weren't calculated, so a value doesn't show that it can be sublimed. Every method shares rev-vdW-DF2's harmonic vibrations. The crystal has no thermal expansion or disorder, which overstates the entropy of sublimation and the pressure. The gas is ideal, with one conformer and any mirror image. Above its melting point the real pressure is the liquid's, which is lower. In a check against measurements, rev-vdW-DF2 met our marks for enthalpies and temperatures, but missed our mark for changes between like compounds. They're mostly halides, carbonyls, cyclopentadienyls and β-diketonates, with no amide or alkoxide. Some vibrations, single points and gases' shapes were redone after its first scores. On 69 measured crystals the enthalpy's mean error was 13% in rev-vdW-DF2, 13% in r²SCAN-D4, 19% in r²SCAN+rVV10 and 11% in PBE0-D4, with biases of +8%, +3%, +17% and +3%. Part of that is the measurements', as two of one compound differ by 13% on average, in the 39 that have several. In rev-vdW-DF2 the change between 92 like pairs was off by 14 kJ/mol (81% of its mean size), with the right sign in 40 of the 53 changes of 10 kJ/mol or more. On 29, the kelvins at which a measured pressure is reached were off by 8%, 12%, 8% and 12%, in that order of methods, and the pressures by a mean 1.0, 1.6, 1.0 and 1.7 powers of ten. For the 16 metal-organics, hypothetical packings included, log10 of the calculated pressure over the measured one averaged +1.2, +1.9, +0.1 and +2.4, and 9 M(acac)3's entropies of sublimation were 12 to 20% too high, which r²SCAN+rVV10's high enthalpies offset. Hypothetical packings were off by 24% in 25 enthalpies and 15% in 6 temperatures, in rev-vdW-DF2. The worst temperature, ZrBr4's, was off by -44%."], "members": [{"member": "Al(C3H9As)Br3 in P2_1/m, hypothetical, packed as its analogue in COD 4339916", "rev-vdW-DF2": 396.0, "r²SCAN-D4": 349.0, "r²SCAN+rVV10": 387.0, "PBE0-D4": 400.0}, {"member": "Ga(C3H9As)Br3 in P2_1/m, COD 4339916", "rev-vdW-DF2": 421.0, "r²SCAN-D4": 391.0, "r²SCAN+rVV10": 423.0, "PBE0-D4": 448.0}], "agreement": {"margin": 5.0, "all methods": {"on_each_member's_sign": {"agree": 2, "disagree": 0}, "on_each_pair's_order": {"agree": 1, "disagree": 0}}, "r²SCAN-D4 against rev-vdW-DF2": {"on_each_member's_sign": {"agree": 2, "disagree": 0}, "on_each_pair's_order": {"agree": 1, "disagree": 0}, "mean_difference": -38.5, "mean_absolute_difference_as_percent_of_the_mean_size": 9.4, "mean_absolute_difference_in_changes_between_members_as_percent_of_their_mean_size": 68.0}, "r²SCAN+rVV10 against rev-vdW-DF2": {"on_each_member's_sign": {"agree": 2, "disagree": 0}, "on_each_pair's_order": {"agree": 1, "disagree": 0}, "mean_difference": -3.5, "mean_absolute_difference_as_percent_of_the_mean_size": 1.3, "mean_absolute_difference_in_changes_between_members_as_percent_of_their_mean_size": 44.0}, "PBE0-D4 against rev-vdW-DF2": {"on_each_member's_sign": {"agree": 2, "disagree": 0}, "on_each_pair's_order": {"agree": 1, "disagree": 0}, "mean_difference": 15.5, "mean_absolute_difference_as_percent_of_the_mean_size": 3.8, "mean_absolute_difference_in_changes_between_members_as_percent_of_their_mean_size": 92.0}}}]}